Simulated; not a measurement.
{"formula": "Sr3MgAu3", "space_group": "C2/m", "property": "Mössbauer parameters", "of": {"nucleus": "197Au"}, "method": {"name": "r²SCAN", "program": "dft", "known_error": "Those of linear gold(I) were 11 to 38% too small, and those of square-planar gold(III) up to 1.9 mm/s off, most of all where the measured one is near zero."}, "notes": ["Spin–orbit coupling is left out, which can move the gradients at and beside Au. In our tests it moved some heavy elements' by next to nothing, and Bi's in Bi₂Se₃ by over half.", "The line was fitted to shifts from −1.47 to +2.45 mm/s, so one outside that range may be further off."], "values": {"sites": {"Au1": {"isomer_shift_mm_per_s": null, "quadrupole_splitting_mm_per_s": -1.52, "Vzz_1e21_V_per_m2": -13.8, "asymmetry": 0.48, "Vzz_axis": "towards a neighbouring Au"}, "Au2": {"isomer_shift_mm_per_s": null, "quadrupole_splitting_mm_per_s": 1.43, "Vzz_1e21_V_per_m2": 13.4, "asymmetry": 0.19, "Vzz_axis": "along b"}, "Au3": {"isomer_shift_mm_per_s": null, "quadrupole_splitting_mm_per_s": 1.66, "Vzz_1e21_V_per_m2": 14.9, "asymmetry": 0.54, "Vzz_axis": "along b"}}}, "structure": {"cell": {"a": 12.218, "b": 4.47, "c": 15.608, "beta": 110.64}, "sites": [["Sr", "4i", 0.014, 0, 0.3785], ["Sr", "4i", 0.1027, 0, 0.922], ["Sr", "4i", 0.2376, 0, 0.2287], ["Mg", "4i", 0.2625, 0, 0.5853], ["Au", "4i", 0.3724, 0, 0.4554], ["Au", "4i", 0.3878, 0, 0.9237], ["Au", "4i", 0.4579, 0, 0.7607]], "relaxed_in": "r²SCAN", "starting_structure": "a calculated one from the Alexandria database"}, "ground_state": {"method": "r²SCAN", "program": "dft", "energy_above_hull_meV_per_atom": 23, "magnetic_order": "none"}, "notes_on_the_results": {"notes": ["The parameters are for atoms at rest. Velocities are for the γ ray of 77.3 keV. The splitting has the sign of eQVzz, for the ground level's tabulated quadrupole moment Q of +547 mb (Stone, IAEA, INDC(NDS)-0833, 2021). A site's number counts its element's sites in the structure's order.", "At Au1 the isomer shift comes out as +6.27 mm/s.", "At Au2 the isomer shift comes out as +6.36 mm/s.", "At Au3 the isomer shift comes out as +6.46 mm/s.", "By Löwdin's projections in the DFT code, Au1's d orbitals hold 9.75 electrons, and dxy + dx²−y² − (dxz + dyz)/2 − dz² is 0.00, with z along the axis of Vzz; Au2's d orbitals hold 9.72 electrons, and dxy + dx²−y² − (dxz + dyz)/2 − dz² is 0.00, with z along the axis of Vzz; Au3's d orbitals hold 9.72 electrons, and dxy + dx²−y² − (dxz + dyz)/2 − dz² is +0.01, with z along the axis of Vzz. These counts move charge from anions to cations, so they compare only between sites with like neighbours, and to about 0.03 electron. A positive imbalance makes Vzz more positive, but uneven p orbitals, which aren't counted, often outweigh it.", "The isomer shift is against a source in Pt, from the density at the nucleus by a straight line that is fitted to the measured shifts of 12 sites. It misses those by nearly a fifth of their range, so the shift isn't given as a value."]}, "run_times": {"this_property": ["r²SCAN single point with electric field gradients (14 atoms, 540 k-points): 30 s on 16 vCPUs (Intel Xeon).", "r²SCAN single point with electric field gradients on a coarser k-mesh as a check (14 atoms, 240 k-points): 65 s on 4 vCPUs (Intel Xeon).", "r²SCAN single point (14 atoms, 240 k-points): 33 s on 16 vCPUs (AMD EPYC).", "Together these used 21 vCPU-minutes."]}}